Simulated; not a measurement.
{"formula": "RuZn8", "space_group": "I4/mmm", "property": "relaxed structure and formation energy", "method": {"name": "r²SCAN", "program": "dft", "known_error": "On alloys and other crystals with few anions or none in our tests, it missed measured formation enthalpies by 0.05 eV per atom and volumes by 1.5% on average. Its competing phases and elements may have used any of our builds. Put on one zero, their energies agreed within 0.13 meV per atom in nine of ten, but about one magnetic run in fifty ended in another state."}, "notes": ["A learned potential took the relaxation's first steps, and DFT finished it. No distortion of lower symmetry was looked for, except any that an order of spins or orbitals brings, so the crystal may be unstable against one.", "The hull is built from a list of measured and predicted phases of these elements, in the same method. Most of those were relaxed by a learned potential and then loosely by DFT, which in a few left the potential's cell as it was.", "In our tests the cohesive energies of 22 transition metals missed by 0.4 eV per atom on average, and a compound carries its elements' errors in proportion.", "The states at the Fermi level are averaged over about 0.1 eV.", "A label such as Zn1 counts that element's sites, in the structure's order.", "The formation energy is relative to hcp Ru and hcp Zn.", "Our list of phases has no other structure of this formula, so none was compared.", "The calculation leaves out spin–orbit coupling, which is strong on Ru, and can change or remove the moments, and with them the order and any gap."], "caution": "Some of these results are doubtful; see the notes after them.", "structure": {"cell": {"a": 8.309, "c": 3.592}, "sites": [["Ru", "2a", 0, 0, 0], ["Zn", "8h", 0.3343, 0.3343, 0], ["Zn", "8i", 0.3322, 0, 0]], "relaxed_in": "r²SCAN", "before_relaxation": {"source": "a calculated one from the Alexandria database", "space_group": "I4/mmm", "cell": {"a": 8.338, "c": 3.739}, "sites": [["Ru", "2a", 0, 0, 0], ["Zn", "8h", 0.3356, 0.3356, 0], ["Zn", "8i", 0.3305, 0, 0]]}}, "values": {"formation_energy_eV_per_atom": -0.034, "energy_above_hull_meV_per_atom": 98, "cohesive_energy_eV_per_atom": 2.04, "band_gap_eV": 0.0, "states_at_fermi_level_per_eV_per_atom": 0.31, "unenhanced_sommerfeld_coefficient_mJ_per_K2_per_mol_of_atoms": 0.72, "density_g_per_cm3": 8.36, "volume_Å3_per_atom": 13.78, "magnetic_order": "antiferromagnetic", "kind_of_order_is_decided_in_this_method": false, "net_moment_μB_per_formula_unit": 0.0, "dimensions_of_bonding": 3, "is_polar": false, "nearest_neighbours_Å": {"Ru–Zn": 2.65, "Zn–Zn": 2.65}, "neighbours": {"Ru": "12 Zn (8 at 2.65 and 4 at 2.76 Å) [cuboctahedron]", "Zn1": "2 Ru at 2.65 Å and 10 Zn at 2.65 to 2.78 Å [cuboctahedron]", "Zn2": "11 Zn at 2.65 to 2.79 Å and 1 Ru at 2.76 Å [cuboctahedron]"}, "shortest_distances_of_other_pairs_Å": {"Ru–Ru": 3.59}, "lowest_mixture_of_other_formulas": [{"formula": "RuZn6", "space_group": "Fm-3m", "share_of_atoms": 0.556, "formation_energy_eV_per_atom": -0.162, "structure_is_from": "OQMD"}, {"formula": "RuZn13", "space_group": "C2/m", "share_of_atoms": 0.444, "formation_energy_eV_per_atom": -0.094, "structure_is_by_analogy": true}], "energy_above_that_mixture_meV_per_atom": 98}, "notes_on_the_results": {"notes": ["The magnetic order is undecided, since the lowest states are too close to rank with confidence. DFT often gives a metal weak moments that the real one lacks, so this one's may not be real."]}, "run_times": {"relaxation_and_ground_state": ["The learned potential PET-MAD, first guess at the structure, which DFT may not use (9 atoms): 11 s on 4 vCPUs (AMD EPYC).", "r²SCAN single point, 6 runs: from 9 s (9 atoms, 320 k-points, light settings) to 45 s (9 atoms, 768 k-points, spin-polarised, light settings) on 4 vCPUs (Intel Xeon), summing to 2.4 min.", "r²SCAN single point, 7 runs (spin-polarised): from 15 s (9 atoms, 1,029 k-points) to 90 s (36 atoms, 192 k-points, light settings) on 16 vCPUs (Intel Xeon), summing to 4.4 min.", "r²SCAN relaxation, 2 runs (spin-polarised): 14 s (9 atoms, 320 k-points, 9 steps) and 35 s (18 atoms, 540 k-points, 4 steps) on 16 vCPUs (Intel Xeon).", "r²SCAN single point with band energies (18 atoms, 540 k-points, bands at 118 k-points, spin-polarised): 61 s on 16 vCPUs (Intel Xeon).", "Together these used 1.8 vCPU-hours."]}}